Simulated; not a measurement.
{"formula": "TbInSnCl6", "space_group": "P312", "property": "band gap", "method": {"name": "HSE06, without phonons or spin–orbit coupling, but for the values that name the coupling", "program": "our DFT code"}, "notes": ["HSE06's band edges were sought on its k-mesh, at points where the ground state's bands lie at or near their edges, and where its own levels pointed to a narrower gap. So a place that symmetry doesn't fix is usually taken from those bands, and is only rough.", "Real 4f levels can lie within the gap, and absorb light below it.", "Coordinates of k are in the reciprocal axes of the conventional cell.", "The remaining notes are on the crystal's structure and ground state.", "Tb is calculated as trivalent, with its 4f electrons held in the core, so their moment and levels are left out. Its PAW file is pslibrary's, regenerated with an added f projector that was set by agreement with VASP.", "The ground state's values with spin–orbit coupling are our DFT code's without it, plus the changes that VASP finds in r²SCAN, since our DFT code can't add it with our PAW files that hold 4f electrons in the core."], "caution": "The crystal's structure or ground state is in some doubt; see the notes after the results.", "values": {"band_gap_eV": 4.03, "gap_type": "indirect", "valence_top_at": "Γ", "conduction_bottom_at": "near k = (0.33, 0.33, 0.05)", "least_direct_gap_eV": 4.08, "least_direct_gap_at": "Γ", "band_gap_with_spin_orbit_eV": 3.87, "least_direct_gap_with_spin_orbit_eV": 4.02}, "structure": {"cell": {"a": 7.208, "c": 6.356}, "sites": [["Tb", "1a", 0, 0, 0], ["In", "1d", "1/3", "2/3", 0.5], ["Sn", "1e", "2/3", "1/3", 0], ["Cl", "6l", 0.3149, 0.0264, 0.2383]], "relaxed_in": "r²SCAN+rVV10", "starting_structure": "a calculated one from the Alexandria database"}, "ground_state": {"method": "r²SCAN+rVV10", "program": "our DFT code", "energy_above_hull_meV_per_atom": 72, "band_gap_eV": 3.51, "band_gap_with_spin_orbit_eV": 3.36, "magnetic_order_without_4f_moments": "none"}, "notes_on_the_results": {"notes": ["The gap with spin–orbit coupling is HSE06's, less the 0.16 eV that the coupling takes from the gap in VASP's r²SCAN on this structure. That is only an estimate, and may be too wide, since VASP's band edges weren't searched for. The least direct gap with it is estimated in the same way. The coupling can't be added in our DFT code, since our PAW files with 4f electrons in the core are only scalar-relativistic.", "The remaining notes are on the crystal's structure and ground state.", "The ground state's band edges weren't searched for again with spin–orbit coupling, so its gap with that may be too wide."], "on_the_method": {"known_error": "In our tests on ten ionic halides to which it gave 4 to 6 eV, HSE06 was 1.1 to 2.6 eV narrower than the measured band gap."}}, "run_times": {"this_property": ["Our DFT code, HSE06 single point with band energies (9 atoms, 3×3×3 k-mesh, bands at 5 k-points): 62 s on 16 vCPUs (Intel Xeon)."]}}